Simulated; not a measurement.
{"formula": "Ba2YCu3O7", "space_group": "Pmmm", "property": "the optical frequencies, with the atoms that move in each", "method": {"name": "lattice dynamics at Γ, starting from the crystal as relaxed in revPBE", "program": "our DFT code", "run_in": "revPBE", "as_run": ["Our DFT code calculated the vibrations at Γ by perturbation theory in revPBE, for the relaxed crystal."], "in_general": "The harmonic frequencies at the zone centre of the primitive cell are calculated in the ground state's own method and magnetic order, for a metal or an insulator. They leave out the longitudinal shift, anharmonicity and the rest of the zone, so they can't show that a crystal is stable. Against 15 or more crystals' measurements, r²SCAN's and HSE06's highest frequency was typically 2 or 3% off, more if soft. Our DFT code gives the force constants, or VASP the forces on displaced atoms, from which our own scripts take them. The scripts impose the crystal's symmetry and the acoustic sum rule, and find the modes."}, "notes": ["Our DFT code calculated the vibrations at Γ by perturbation theory in revPBE, for the relaxed crystal."], "caution": "Some of these results are doubtful; see the notes after them.", "structure": {"cell": {"a": 3.853, "b": 3.944, "c": 11.986}, "sites": [["Ba", "2q", 0, 0, 0.3203], ["Y", "1a", 0, 0, 0], ["Cu", "1h", 0.5, 0.5, 0.5], ["Cu", "2t", 0.5, 0.5, 0.145], ["O", "1d", 0.5, 0, 0.5], ["O", "2r", 0, 0.5, 0.1189], ["O", "2s", 0.5, 0, 0.1204], ["O", "2t", 0.5, 0.5, 0.3423]], "relaxed_in": "revPBE", "starting_structure": "a measured one from the Crystallography Open Database"}, "values": {"lowest_optical_vibration_at_Γ_in_cm⁻¹": -33, "highest_vibration_at_Γ_without_the_longitudinal_shift_in_cm⁻¹": 538}, "notes_on_the_results": {"notes": ["Optical vibrations at Γ in cm⁻¹, each with the element that has the largest share of its kinetic energy: 33i (99% O), 53 (86% Ba), 65 (30% Y), 66 (33% Ba), 70 (87% Ba), 80 (52% Cu), 99 (78% Ba), 119 (65% Cu), 120 (67% Cu), 121 (61% Cu), 123 (37% O), 126 (76% Cu), 136 (52% Cu), 153 (56% Y), 160 (56% Y), 174 (60% Y), 176 (93% O), 185 (83% O), 191 (95% O), 245 (75% O), 263 (98% O), 296 (75% O), 305 (79% O), 317 (100% O), 318 (75% O), 318 (83% O), 324 (82% O), 342 (87% O), 371 (100% O), 432 (99% O), 435 (92% O), 476 (91% O), 482 (91% O), 502 (72% O), 531 (87% O), 538 (88% O).", "The lowest frequency is too near zero to tell whether the crystal would distort, since for such a vibration a real one under 46 cm⁻¹ can't be told from an imaginary one.", "By site, the lowest vibration's kinetic energy is 91% O1.", "With an imaginary vibration, no element's frequency in step with its copies is given, nor the root mean square of all."], "on_the_method": {"caveats": ["The lowest frequency is too near zero to tell whether the crystal would distort, since for such a vibration a real one under 46 cm⁻¹ can't be told from an imaginary one."]}}, "run_times": {"this_calculation": ["Our DFT code, revPBE DFPT Γ-point phonons with their ground state (13 atoms, 486 k-points): 12 min on 16 vCPUs (AMD EPYC)."]}}